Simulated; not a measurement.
{"film": "amorphous InGaZnO₄ of low density (4.75 g/cm³)", "defect": "one N in place of an O", "series": "N atoms in place of O in amorphous InGaZnO₄ of low density (4.75 g/cm³), from site to site", "method": "Plane-wave PAW DFT in our DFT code, at the one k-point (¼, ¼, ¼) and at the film's own fixed lattice. r²SCAN found the structures, with the middle of a smooth cutoff at 330 eV in the searches and then at 540 eV. HSE06, DD-PBE0 and HISS are single points at those structures, at 510 eV. DD-PBE0 has 1/ε∞ = 0.337 of exact exchange, by the film's calculated ε∞, and HISS is a double range-separated hybrid. An even number of electrons was relaxed without spin, and then tested for a lower magnetic state in r²SCAN, but not in the hybrids. \"HSE06, relaxed\" is no single point, but has each structure converged again in HSE06. At each charge DFT relaxed starting structures about the site. Where a first round of those gave a form of the wanted sort, with an even number of electrons, a learned potential proposed more. The lowest form of that sort was taken, which needn't be the lowest in the cell. Where hops were searched, it then settled, step by step, into any lower minimum that it reaches with its charge kept, either over less than 0.2 eV or, if that minimum is no hop away, by a way no higher than its lowest hop. The film wasn't annealed about it. At −1 it's the ion N³⁻ at the chosen O's site, or within 2.5 Å of it. At 0 that N has one hole, and at +1 it's bonded to a neighbouring O, wherever the two then lie. A lone N with two holes, or one that is bonded to several O, wasn't searched. A single hole counts as trapped if two atoms have at least 0.45 of its spin in r²SCAN, by Hirshfeld's moments. r²SCAN tends to spread a hole, and to distort the film too little about it. It may find none where a hybrid would, and the hybrids' single points may bind one too weakly. That, or a missed form, would make the correlation energy U too low. A formation energy has the Fermi level at the same method's conduction edge, counts N from ½N₂ and O from ½O₂ at rest, and has Kumagai and Oba's correction for a charge's images. A level (q/q′) is the Fermi level at which those charges' lowest forms tie. Unless they say otherwise, levels are counted from the same method's conduction edge in the perfect cell, with its atoms at rest, so a positive one is in the band. The valence edge is that cell's highest filled level, and a level under it means that the holes would rather be in the band. Two charges' forms may lie at different places, and what is calculated from both then includes the energy of that move. The edges are from a 2×2×2 mesh through Γ. Electrons that spread over more than a quarter of the atoms are the band's, and give no value. Atoms' charges and spins, lengths and harmonic wavenumbers are r²SCAN's, the last with all but the defect's own atoms held. A free energy adds the ideal gases, those atoms' modes and an O₂'s spin states, less the chosen O's three modes for each O of the film that those atoms include or replace, and no other change in the film's vibrations or edges. To see whether the glass itself had relaxed, each of r²SCAN's forms was undone and relaxed, which can miss a gain. A form one hop away wasn't, and may include one. It's the end of a hop that was recorded, and others may end lower. In, Ga and Zn count as bonded to O, F or N within 2.65, 2.35 and 2.5 Å, and to Cl within 0.35 more. Two anions are bonded within 2.1 Å, or 2.3 with Cl. A metal's count of O leaves out an added O₂. Its bond to O is broken or made if it passes that length by 0.15 Å on both sides. Coordinates are in Å from the middle of the defect's anions, or from the O that has most of a lone hole, as are a form's distances to the chosen site and to other forms. The film's change leaves out any atom that is added or taken out, with its bonds.", "film's_making": "The film is modelled by 8 cubic, periodic and stoichiometric cells of 168 atoms, with no surface and no hydrogen of their own. A learned potential cooled each from a melt, at 10 K/ps from 1,900 to 700 K, in a swollen box that it then released, which left it less dense, with wider voids. r²SCAN relaxed the cells to zero pressure, though a cube keeps a shear stress of about 1 GPa, and aged them: it put a vacancy (neutral, and +2) or a proton at each O, or a hydride beside each metal atom, relaxed, undid that and relaxed again, and kept any form that was over 0.04 eV lower with no O–O or metal–metal bond. A wider search can still find lower ones. A sputtered or ALD film isn't made so, and its structure may differ.", "known_errors": "At 30 sites of ten such defects in three compositions, r²SCAN's search was repeated with up to twice the starts and other random shakes. Of their 55 forms, 51 kept their energy within 0.05 eV. The other four differed by 0.3 to 0.5 eV (20 to 35% of r²SCAN's mean gap), two each way, so a search can miss a lower form. In cells four times as large, relaxed again in r²SCAN at the lower cutoff and with no new search, 55 formation energies moved by 0.13 eV, and 39 levels by 0.12 (root mean squares; both about 9% of that gap). Those of charged added O, of two holes and of two trapped electrons moved by up to 0.5. At the same structures, 16 r²SCAN levels differed in VASP by 0.04 eV, and 47 formation energies by 0.08 (root mean squares; 3 and 6% of that gap). From each method's conduction edge, 27 two-electron levels of added O, and of N, F or Cl in an O's place, lay on average 0.60 eV higher in r²SCAN than in the RPA with G₀W₀'s edge, and 0.42 higher in HSE06 (20 and 14% of G₀W₀'s gap). DD-PBE0's and HISS's differed from the RPA's by 2 and 4% of it (root mean squares).", "lab_check": "No energy or level of this defect in an amorphous film was compared with a measurement, so those and their trends with composition are unchecked. In crystals, the enthalpies of making Zn₃N₂, GaN and InN from their metals' oxides and N₂, with O₂ given off, were compared with measured ones, at 298 K and with r²SCAN's harmonic modes. HSE06's were 8% too low (0.39 eV for each N; a root mean square), which misses our bar of 0.2 eV, DD-PBE0's 8%, r²SCAN's 6% and HISS's 3%. HSE06's changes between metals were off by 22% of the measured changes, within our bar of 50%. In crystalline ZnO, the (0/−1) level's depth under the conduction edge was compared with a measured optical threshold. HSE06's was 45% too shallow (0.95 eV), which misses our bar of 0.3 eV, r²SCAN's 72%, DD-PBE0's 30% and HISS's 27%, though a threshold can overstate a level's depth. There HSE06 puts most of the neutral form's hole on N, as is observed. The level's change between oxides is unchecked. HSE06's gap of amorphous InGaZnO₄ is 21% under measured ones, and DD-PBE0's and HISS's are 8 to 9% over.", "cell": {"atoms": "In24 Ga24 Zn24 O96", "side_Å": 13.92, "film's_density_g/cm³": 4.75}, "site": "cell 1, site 143 (In3), an O that was chosen at random, apart from its cell's others", "that_O_in_the_perfect_film": {"its_metals_(and_how_many_O_each_has)": "In at 2.11 Å (5 O), In at 2.14 Å (5 O), In at 2.26 Å (5 O)", "Bader_charge_e": -1.26, "electron's_potential_energy_over_the_mean_at_O_eV": 0.49, "atoms_within_3.5_Å_of_it_xyz": "O 0.00 0.00 0.00; In -0.24 0.84 -1.91; In -0.94 1.13 1.55; In -1.38 -1.78 0.15; O -2.05 -0.58 1.67; O -1.79 -1.14 -1.88; Zn 2.61 1.48 -0.43; O 1.36 2.20 -1.60; O -2.19 2.45 0.42; O 0.45 -0.60 -3.27; O 0.37 2.88 1.85"}, "cell's_gap_eV": {"r²SCAN": 1.61, "HSE06": 2.76, "DD-PBE0": 4.31, "HISS": 3.64, "HSE06, relaxed": 2.82}, "calculated_static_permittivity_in_the_correction": 8.0, "charges": [{"charge": "+1", "starting_structures": "38", "it_is": "N bonded to an O", "bonds": ["O–N at 1.536 Å"], "its_anions": [{"atom": "O", "its_metals_(and_how_many_O_each_has)": "Zn at 2.01 Å (4 O), In at 2.29 Å (6 O), Zn at 2.48 Å (3 O)", "Bader_charge_e": -0.88}, {"atom": "N", "its_metals_(and_how_many_O_each_has)": "Zn at 1.94 Å (3 O), In at 2.16 Å (3 O), In at 2.40 Å (4 O)", "Bader_charge_e": -0.84}], "from_the_chosen_site_Å": 2.36, "film's_change": {"furthest_move": "O by 1.13 Å", "move_over_0.5_Å": "3 O and 3 In", "bonds_broken": "2 In–O", "bonds_made": "3 In–O"}, "atoms_within_3.5_Å_xyz": "O 0.14 0.75 -0.10; N -0.14 -0.75 0.10; Zn 1.75 -1.05 0.44; In -1.31 -1.29 -1.63; Zn 0.77 1.78 -1.71; In -1.18 2.07 1.23; In -1.69 -0.85 1.93; O -0.32 0.69 2.73; O -2.81 0.62 0.94; O -2.39 0.47 -1.88; O 2.33 -0.72 2.24", "its_own_atoms'_wavenumbers_cm⁻¹": [716, 616, 493, 362, 266, 222], "formation_energy_eV": {"r²SCAN": 5.32, "HSE06": 5.56, "DD-PBE0": 6.27, "HISS": 6.16, "HSE06, relaxed": 5.58}, "of_which_the_images'_correction_in_r²SCAN_eV": 0.15, "to_add_for_a_free_energy_eV": {"against": "1 bar of N₂ and 0.2 bar of O₂"}}, {"charge": "0", "starting_structures": "7, of which 1 shared their charge with a band, or had no bond to hold it", "its_anions": [{"atom": "N", "its_metals_(and_how_many_O_each_has)": "Zn at 2.02 Å (3 O), In at 2.14 Å (4 O), In at 2.17 Å (4 O)", "Bader_charge_e": -1.1, "spin": 0.81}], "atoms_with_at_least_0.1_of_the_hole's_spin": [{"atom": "N", "its_metals_(and_how_many_O_each_has)": "Zn at 2.02 Å (3 O), In at 2.14 Å (4 O), In at 2.17 Å (4 O)", "Bader_charge_e": -1.1, "spin": 0.81, "is_the_defect's_own_atom": true}], "from_the_chosen_site_Å": 0.76, "film's_change": {"furthest_move": "In by 0.90 Å", "move_over_0.5_Å": "1 In", "bonds_made": "1 In–O"}, "atoms_within_3.5_Å_xyz": "N 0.00 0.00 0.00; Zn 1.85 0.74 -0.33; In -1.41 0.63 1.47; In -0.72 0.43 -2.00; O 0.96 1.72 -1.78; O -2.66 -1.00 1.29; O -0.16 2.50 1.91; O 2.61 1.20 1.44; O -2.70 1.99 0.40; O -2.36 -1.51 -1.94; O -0.10 -1.12 -3.29", "formation_energy_eV": {"r²SCAN": 4.44, "HSE06": 4.51, "DD-PBE0": 4.5, "HISS": 4.58, "HSE06, relaxed": 4.51}}, {"charge": "−1", "starting_structures": "20", "it_is": "a nitride ion", "its_anions": [{"atom": "N", "its_metals_(and_how_many_O_each_has)": "Zn at 2.09 Å (3 O), In at 2.17 Å (4 O), In at 2.18 Å (4 O), In at 2.29 Å (4 O)", "Bader_charge_e": -1.47}], "from_the_chosen_site_Å": 0.32, "film's_change": {"furthest_move": "Zn by 0.70 Å", "move_over_0.5_Å": "1 Zn"}, "atoms_within_3.5_Å_xyz": "N 0.00 0.00 0.00; Zn 1.84 0.94 -0.31; In -1.13 1.11 1.48; In -0.58 0.81 -1.94; In -1.45 -1.77 0.17; O -2.36 -0.54 1.54; O 1.06 2.12 -1.69; O -2.09 -1.20 -1.86; O 2.73 1.50 1.39; O 0.10 -0.64 -3.36; O 0.10 2.96 1.85", "its_own_atoms'_wavenumbers_cm⁻¹": [543, 450, 416], "highest_filled_Kohn–Sham_level,_where_it's_over_the_valence_edge_and_lies_at_the_defect,_from_the_conduction_edge_eV": {"r²SCAN": -0.91, "HSE06": -1.81, "DD-PBE0": -3.24, "HISS": -2.53, "HSE06, relaxed": -1.84}, "formation_energy_eV": {"r²SCAN": 3.99, "HSE06": 3.85, "DD-PBE0": 3.37, "HISS": 3.9, "HSE06, relaxed": 3.81}, "of_which_the_images'_correction_in_r²SCAN_eV": 0.14, "to_add_for_a_free_energy_eV": {"against": "1 bar of N₂ and 0.2 bar of O₂"}}], "between_the_charges'_forms_in_r²SCAN_Å": {"+1 and 0": 1.7, "+1 and −1": 2.2, "0 and −1": 0.5}, "levels_from_the_conduction_edge_eV": {"(+1/−1)": {"r²SCAN": -0.67, "HSE06": -0.85, "DD-PBE0": -1.45, "HISS": -1.13, "HSE06, relaxed": -0.88}, "(+1/0)": {"r²SCAN": -0.88, "HSE06": -1.04, "DD-PBE0": -1.76, "HISS": -1.59, "HSE06, relaxed": -1.07}, "(0/−1)": {"r²SCAN": -0.45, "HSE06": -0.67, "DD-PBE0": -1.13, "HISS": -0.68, "HSE06, relaxed": -0.7}}, "those_levels_over_the_valence_edge_eV": {"(+1/−1)": {"r²SCAN": 0.95, "HSE06": 1.9, "DD-PBE0": 2.87, "HISS": 2.51, "HSE06, relaxed": 1.93}, "(+1/0)": {"r²SCAN": 0.73, "HSE06": 1.72, "DD-PBE0": 2.55, "HISS": 2.06, "HSE06, relaxed": 1.75}, "(0/−1)": {"r²SCAN": 1.16, "HSE06": 2.09, "DD-PBE0": 3.18, "HISS": 2.96, "HSE06, relaxed": 2.11}}, "correlation_energy_U,_the_second_electron's_level_less_the_first's_eV": {"r²SCAN": 0.42, "HSE06": 0.38, "DD-PBE0": 0.63, "HISS": 0.91, "HSE06, relaxed": 0.36}, "stablest_of_these_charges_at_the_conduction_edge,_before_any_hop": {"r²SCAN": "−1", "HSE06": "−1", "DD-PBE0": "−1", "HISS": "−1", "HSE06, relaxed": "−1"}, "those_methods_agree_on_it": true, "formation_energy_of_this_site's_bare_vacancy,_before_any_settling_elsewhere,_by_charge_eV": {"+2": {"r²SCAN": 3.18, "HSE06": 3.54, "DD-PBE0": 4.96, "HISS": 4.64}, "0": {"r²SCAN": 3.12, "HSE06": 2.92, "DD-PBE0": 2.97, "HISS": 3.16, "HSE06, relaxed": 2.92}}, "energy_of_filling_it_from_½N₂,_with_electrons_at_the_conduction_edge_eV": {"from charge 0 to −1": {"r²SCAN": 0.86, "HSE06": 0.93, "DD-PBE0": 0.4, "HISS": 0.74, "HSE06, relaxed": 0.89}, "from charge +2 to −1": {"r²SCAN": 0.81, "HSE06": 0.31, "DD-PBE0": -1.59, "HISS": -0.75}}, "note_on_the_runs": "A run of rough relaxations has up to four, with the time of all and the steps of the longest.", "run_times": ["rough r²SCAN relaxations of a search, in our DFT code, 39 runs (168 atoms): 125 to 2,177 s each on 4 vCPUs (AMD EPYC, Intel Xeon).", "relaxations with a learned potential, and not DFT, 2 runs (168 atoms): 7 to 8 s each on one shared H100.", "r²SCAN relaxation and single point, in our DFT code, 3 runs (168 atoms): 488 to 754 s each on 8 vCPUs (Intel Xeon).", "single points in HSE06, DD-PBE0, HISS, with the search for lower states, in our DFT code, 3 runs (168 atoms): 54 to 106 s each on one H100.", "HSE06 relaxation and single point, in our DFT code, 3 runs (168 atoms): 29 to 55 s each on one H100.", "r²SCAN force constants by finite differences, in our DFT code, 3 runs (168 atoms): 350 to 916 s each on 8 vCPUs (AMD EPYC, Intel Xeon).", "the molecule N₂ in each method, with its modes, in our DFT code (2 atoms): 230 s on 8 vCPUs (AMD EPYC).", "the molecule O₂ in each method, in our DFT code (2 atoms): 75 s on one H200.", "rough r²SCAN relaxations of a search, in our DFT code (168 atoms): 8 s on one H200.", "r²SCAN relaxation and single point, in our DFT code (168 atoms): 14 s on one H200.", "single points in HSE06, DD-PBE0, HISS, with the search for lower states, in our DFT code (168 atoms): 44 s on one H200.", "HSE06 relaxation and single point, in our DFT code (168 atoms): 23 s on one H200.", "single points in r²SCAN, HSE06, DD-PBE0, HISS, with the search for lower states, in our DFT code (168 atoms): 162 s on one H200.", "single points in HSE06, with the search for lower states, in our DFT code (168 atoms): 43 s on one H200."]}